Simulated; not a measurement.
{"formula": "Ag8SnSe6", "space_group": "Pmn2_1", "property": "surface energy and band edges", "of": {"face": "(1 1 0)", "termination": "Se, with Ag at 0.49 Å, Ag at 0.58 Å and Ag at 1.07 Å beneath it as cut"}, "method": {"name": "r²SCAN on a slab, with HSE06 for the band edges that are marked so", "program": "dft", "known_error": "In our tests on ten faces, ionisation energies were on average 0.4 eV off in HSE06 and 0.8 in r²SCAN, and up to 1.1 and 1.7 too low (MgO), and seven faces' affinities 0.3 and 0.4 eV off on average, and up to 0.9 and 1.2; the surface energy is untested."}, "notes": ["The cut isn't flat, but goes round some atoms.", "The cut breaks 9.7 Ag–Se (2.64 to 3.13 Å) bonds per nm², besides 6.5 Ag–Ag (2.94 to 3.36 Å) and 4.8 Ag–Se (3.44 to 3.48 Å) contacts, for the two new faces together.", "The slab is bare and stoichiometric. A learned potential (PET-OMat) chose its cut and starting positions, from which r²SCAN relaxed it, with its middle held. A reconstruction may have been missed.", "The values leave out spin–orbit coupling.", "The remaining notes are on the crystal's structure and ground state.", "r²SCAN puts Cu's and Ag's filled d levels too high, so such a compound's gap is typically 0.6 to 1.1 eV too narrow, and can close."], "caution": "Some of these results are doubtful; see the notes after them.", "values": {"surface_energy_J_per_m2": 0.25, "ionisation_energy_eV": 5.52, "electron_affinity_eV": 5.15, "ionisation_energy_hse06_eV": 5.84, "electron_affinity_hse06_eV": 5.0, "gap_at_face_eV": 0.37, "tensile_surface_stress_averaged_over_directions_N_per_m": -0.3, "outer_atoms_move_out_from_slab_middle_A": {"Se": -0.13}}, "structure": {"cell": {"a": 8.057, "b": 7.843, "c": 11.028}, "sites": [["Ag", "2a", 0, 0.1224, 0], ["Ag", "2a", 0, 0.2096, 0.4288], ["Ag", "4b", 0.2181, 0.6663, 0.0978], ["Ag", "4b", 0.212, 0.612, 0.8244], ["Ag", "4b", 0.1921, 0.0338, 0.2226], ["Sn", "2a", 0, 0.7486, 0.475], ["Se", "2a", 0, 0.3128, 0.2031], ["Se", "2a", 0, 0.5007, 0.6225], ["Se", "2a", 0, 0.7915, 0.9561], ["Se", "2a", 0, 1.0051, 0.613], ["Se", "4b", 0.2405, 0.2538, 0.8479]], "relaxed_in": "r²SCAN", "starting_structure": "a measured one from the Crystallography Open Database", "slab": {"atoms": 90, "thickness_A": 16.9, "surface_cell": {"a": 11.03, "b": 11.24, "gamma": 90.0}}}, "ground_state": {"method": "r²SCAN", "program": "dft", "energy_above_hull_meV_per_atom": 0, "magnetic_order": "none"}, "notes_on_the_results": {"notes": ["Relaxing moves Ag atoms by up to 1.2 Å, so the values are of a face that has rearranged, and may no longer end as it was cut.", "The remaining notes are on the crystal's structure and ground state.", "The crystal's relaxation moved far from the starting structure."]}, "run_times": {"this_property": ["The learned potential PET-OMat, first guess at the structure, which DFT may not use (30 atoms): 13 s on 4 vCPUs (AMD EPYC).", "The learned potential PET-OMat, screening and relaxations of candidate slabs, 4 runs (at most 128 atoms): from 1.7 min (1 face) to 12 min (12 faces) on 16 vCPUs, summing to 20 min.", "r²SCAN relaxation in a fixed cell, 6 runs (cell with vacuum): from 40 s (60 atoms, 6 k-points, 6 steps) to 2.6 min (90 atoms, 6 k-points, 8 steps) on 16 vCPUs, summing to 9.3 min.", "r²SCAN single point, 14 runs: from 20 s (30 atoms, 54 k-points) to 4.6 min (60 atoms, 49 k-points, cell with vacuum) on 16 vCPUs, summing to 19 min.", "r²SCAN single point with band energies, 4 runs: from 23 s (30 atoms, 36 k-points, bands at 1 k-point) to 12 min (90 atoms, 12 k-points, bands at 14 k-points, cell with vacuum) on 16 vCPUs, summing to 18 min.", "r²SCAN single point with band energies (30 atoms, 24 k-points, bands at 1 k-point): 84 s on 4 vCPUs (Intel Xeon).", "HSE06 single point with band energies (30 atoms, 24 k-points, bands at 1 k-point): 2.4 min on 32 vCPUs (Intel Xeon).", "HSE06 single point (30 atoms, 24 k-points): 3.8 min on 32 vCPUs (AMD EPYC).", "HSE06 single point (60 atoms, 4 k-points, cell with vacuum): 11 min on 16 vCPUs (Intel Xeon).", "Together these used 24 vCPU-hours.", "These runs were for 4 cuts of its faces together."]}}